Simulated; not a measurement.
{"material": "amorphous B₀.₇Al₀.₃O₁.₅ on monolayer WS₂", "family": "amorphous insulators on monolayer channels", "design": {"channel": "WS2", "host": "B", "guest": "Al", "share": 0.3, "nitrogen": 0}, "what": "one periodic stack of amorphous B₀.₇Al₀.₃O₁.₅ and monolayer WS₂, with two interfaces", "formula": "Al17W12B39H8O88S24", "method": "A stack is periodic, with one perfect trigonal prismatic sheet of 12 formula units between the two faces of a film of the insulator. The film was melted and quenched alone by the learned potential PET-MAD, with every mass set to 25 u, and four hydrogens on each face, which extra anions balance (two H₂O in an oxide). Restraints kept it within 21 Å, the anions apart, and each hydrogen on an anion near its face. That potential, with D3's dispersion, laid the sheet on the film and set the stack's height. Then r²SCAN+rVV10 relaxed its atoms for up to about eight steps at Γ, and r²SCAN at one other k-point lined up the sheet and the film's middle by the potentials at their atoms. The insulator's edges are medians over 6 cells of the glass alone, which PET-MAD quenched and r²SCAN relaxed. They are from PBE0 with 1/ε∞ of exact exchange, in one snapshot of PET-MAD's zero-point and 300 K vibrations. The sheet is cut from the 2H crystal, as r²SCAN+rVV10 relaxes that. Its edges are the free sheet's in HSE06, each moved as spin–orbit coupling moves r²SCAN's. The code is our DFT code, but for the crystal, the spin–orbit shifts and the glass's ε∞, which are VASP's.", "check_against_measurements": {"summary": "This method failed its check, against 20 barriers for holes by photoemission on MoS₂ and WS₂ of one or more layers. A change of insulator was 1.31 eV off (root mean square), where 0.5 was allowed and predicting no change gives 1.28. The values were 1.0 eV off, and the worst, one each of TiO₂ and ZnO, 2.5 eV. Three changes of channel on silica were 0.95 eV off, against 0.57. Six conduction edges by internal photoemission were from 0.4 eV too low to 1.4 eV too high. These figures are from before hydrogen was tethered to the anions in the melt. The channel's gap, which the barrier for electrons subtracts, is unchecked, as are the density, the permittivity and the bonds.", "properties": {}}, "caveats": ["The barriers rest on the dipoles of the film's faces, which the potential and the assumed amount of hydrogen set, and the standard errors leave that out. The potential feels no long-range field, and nothing keeps a film unpolarised. So a stack's barriers are for the film's middle, between faces whose own can differ by 2 eV. An insulator that is grown on a sheet may meet it quite differently, and its screening of the sheet's gap isn't included.", "A stack has a gap if r²SCAN gives it over 0.3 eV at its one k-point. The others are averaged in, and the mean is unsound if they are the majority.", "By our own rule, a cell is partly crystallised if its cations' strongest Bragg peak is over half a perfect crystal's. Glassy ones have 0.15 to 0.4 of it, and some lie between.", "The hybrid's gaps of these glasses can miss those of real films by about 2 eV either way. Silica's is 9.9 eV against a measured 8.9 (Afanas'ev and Stesmans, 2000).", "The quick quench leaves defects in some films, such as molecules of water, or silicon with under four anions."], "this_stack": {"electron_barrier_ev": 2.558, "hole_barrier_ev": 4.598, "r2scan_gap_at_one_k_point_ev": 2.449}, "mean_of_all_stacks": {"electron_barrier_ev": 2.328, "hole_barrier_ev": 4.826, "percent_with_a_gap": 100.0}, "partly_crystallised": false, "strongest_bragg_peak_of_the_cations": 0.23, "closest_pair_across_without_hydrogen": {"atoms": "S–O", "angstrom": 2.87}, "hydrogens_on_no_anion": 0, "oxygens_with_two_or_more_hydrogens": 2, "quench_ps": 15.3, "structure_from_learned_potential": {"lattice_angstrom": [[10.97, 0.0, 0.0], [-5.485, 9.5, 0.0], [0.0, 0.0, 28.181]], "sites_fractional": [["W", 0.1612, 0.658, 0.0519], ["S", 0.8281, 0.3242, 0.9967], ["S", 0.8281, 0.3243, 0.1075], ["W", 0.3276, 0.9915, 0.0512], ["S", 0.9936, 0.6564, 0.9963], ["S", 0.9944, 0.6592, 0.1072], ["W", 0.162, 0.1583, 0.051], ["S", 0.8275, 0.825, 0.9955], ["S", 0.8281, 0.8241, 0.1058], ["W", 0.328, 0.492, 0.0519], ["S", 0.995, 0.1588, 0.9959], ["S", 0.996, 0.1575, 0.106], ["W", 0.4939, 0.8247, 0.0522], ["S", 0.1611, 0.4912, 0.9965], ["S", 0.1605, 0.4911, 0.1074], ["W", 0.4935, 0.3243, 0.052], ["S", 0.1611, 0.9915, 0.9955], ["S", 0.1601, 0.9911, 0.1063], ["W", 0.6606, 0.6592, 0.0516], ["S", 0.3289, 0.3262, 0.996], ["S", 0.3268, 0.324, 0.1072], ["W", 0.8278, 0.9912, 0.0511], ["S", 0.4941, 0.6589, 0.9963], ["S", 0.4947, 0.6586, 0.1076], ["W", 0.6611, 0.158, 0.0519], ["S", 0.3278, 0.8244, 0.9962], ["S", 0.3272, 0.8259, 0.1073], ["W", 0.8285, 0.491, 0.0523], ["S", 0.4958, 0.1599, 0.9959], ["S", 0.4939, 0.158, 0.1071], ["W", 0.9942, 0.8242, 0.0509], ["S", 0.6613, 0.4923, 0.9978], ["S", 0.6611, 0.4919, 0.1073], ["W", 0.995, 0.3247, 0.0518], ["S", 0.6598, 0.9909, 0.9968], ["S", 0.6627, 0.9921, 0.1073], ["O", 0.1026, 0.9521, 0.663], ["B", 0.6674, 0.2723, 0.3993], ["O", 0.1906, 0.8762, 0.5814], ["O", 0.2825, 0.0338, 0.2817], ["B", 0.1921, 0.0664, 0.2598], ["O", 0.0088, 0.8034, 0.2492], ["O", 0.1739, 0.2184, 0.3913], ["O", 0.4699, 0.8462, 0.4119], ["B", 0.0118, 0.9556, 0.6935], ["O", 0.804, 0.0222, 0.7414], ["O", 0.26, 0.6535, 0.3742], ["O", 0.3228, 0.274, 0.7938], ["O", 0.6941, 0.9429, 0.2285], ["B", 0.4764, 0.0814, 0.4592], ["O", 0.6601, 0.975, 0.8321], ["O", 0.9918, 0.5654, 0.4067], ["B", 0.0429, 0.1849, 0.3763], ["B", 0.5801, 0.7519, 0.5361], ["O", 0.8027, 0.0637, 0.903], ["B", 0.5755, 0.2312, 0.7855], ["O", 0.7772, 0.3055, 0.7067], ["B", 0.9456, 0.0936, 0.7475], ["O", 0.2036, 0.0296, 0.3612], ["B", 0.9759, 0.0117, 0.312], ["B", 0.4121, 0.3035, 0.7539], ["B", 0.0479, 0.7232, 0.2733], ["O", 0.988, 0.3818, 0.2344], ["O", 0.6907, 0.6128, 0.8557], ["O", 0.3996, 0.5818, 0.6512], ["O", 0.6124, 0.7003, 0.5771], ["O", 0.8848, 0.1593, 0.2002], ["O", 0.6397, 0.9658, 0.3361], ["B", 0.3984, 0.8001, 0.723], ["O", 0.3975, 0.2352, 0.8738], ["O", 0.1138, 0.0846, 0.5751], ["Al", 0.8635, 0.8178, 0.237], ["O", 0.4038, 0.3826, 0.7201], ["O", 0.8837, 0.8326, 0.704], ["B", 0.2537, 0.1668, 0.3721], ["B", 0.9079, 0.2404, 0.2388], ["B", 0.6051, 0.4163, 0.5301], ["O", 0.1973, 0.9593, 0.501], ["O", 0.4512, 0.7496, 0.543], ["B", 0.8694, 0.4386, 0.7194], ["B", 0.4652, 0.2972, 0.6014], ["O", 0.8288, 0.6739, 0.6367], ["Al", 0.4886, 0.5013, 0.676], ["O", 0.6416, 0.3366, 0.8201], ["Al", 0.7331, 0.9805, 0.2884], ["O", 0.4984, 0.2466, 0.7514], ["Al", 0.9682, 0.4, 0.6179], ["O", 0.6038, 0.104, 0.6715], ["Al", 0.135, 0.6689, 0.5774], ["B", 0.7059, 0.7362, 0.8405], ["O", 0.6496, 0.6486, 0.6891], ["O", 0.3665, 0.1821, 0.6225], ["O", 0.146, 0.6335, 0.7955], ["O", 0.9776, 0.5798, 0.6151], ["O", 0.7248, 0.5153, 0.5514], ["O", 0.5779, 0.1089, 0.7919], ["B", 0.1421, 0.1754, 0.5401], ["O", 0.3968, 0.4921, 0.4928], ["O", 0.3933, 0.257, 0.3616], ["O", 0.5634, 0.8953, 0.6297], ["O", 0.0509, 0.6145, 0.2477], ["Al", 0.5599, 0.2522, 0.8779], ["O", 0.8871, 0.555, 0.6934], ["O", 0.5912, 0.1134, 0.8776], ["Al", 0.5301, 0.9935, 0.3705], ["O", 0.2192, 0.3004, 0.8592], ["O", 0.2112, 0.1003, 0.2129], ["B", 0.4769, 0.4549, 0.4648], ["O", 0.6175, 0.3677, 0.3966], ["O", 0.7894, 0.3426, 0.4391], ["O", 0.2275, 0.1895, 0.5013], ["O", 0.2659, 0.6802, 0.6158], ["O", 0.722, 0.2498, 0.3576], ["O", 0.4061, 0.8861, 0.688], ["B", 0.9035, 0.6031, 0.6485], ["O", 0.5369, 0.4344, 0.6252], ["O", 0.8984, 0.9518, 0.1951], ["O", 0.2285, 0.4756, 0.7746], ["Al", 0.2006, 0.0276, 0.6124], ["O", 0.5786, 0.4369, 0.4847], ["O", 0.0862, 0.2648, 0.5442], ["O", 0.3562, 0.8748, 0.8484], ["B", 0.011, 0.4867, 0.2651], ["O", 0.7026, 0.3899, 0.2355], ["Al", 0.4927, 0.8348, 0.4794], ["B", 0.1047, 0.3914, 0.5324], ["O", 0.3958, 0.1445, 0.4641], ["O", 0.2672, 0.6631, 0.7227], ["B", 0.4904, 0.3547, 0.3917], ["O", 0.076, 0.4236, 0.665], ["O", 0.0931, 0.0846, 0.2851], ["O", 0.7958, 0.2722, 0.6238], ["B", 0.2897, 0.0074, 0.3293], ["B", 0.7353, 0.9588, 0.8716], ["O", 0.494, 0.816, 0.7545], ["O", 0.694, 0.7633, 0.7952], ["B", 0.3538, 0.7136, 0.4081], ["O", 0.6391, 0.809, 0.4946], ["Al", 0.4501, 0.7287, 0.6069], ["B", 0.3005, 0.5277, 0.4781], ["O", 0.5036, 0.3007, 0.5548], ["O", 0.0072, 0.1904, 0.7827], ["Al", 0.6672, 0.8936, 0.7726], ["B", 0.0006, 0.563, 0.7967], ["O", 0.5668, 0.1253, 0.4185], ["O", 0.999, 0.4601, 0.3148], ["O", 0.1656, 0.4623, 0.4912], ["O", 0.7059, 0.4047, 0.9023], ["O", 0.7166, 0.6559, 0.2263], ["O", 0.3809, 0.9702, 0.3438], ["O", 0.4732, 0.9826, 0.4879], ["O", 0.3521, 0.6551, 0.4536], ["O", 0.8556, 0.1785, 0.2836], ["Al", 0.172, 0.3123, 0.7998], ["B", 0.7859, 0.723, 0.6808], ["B", 0.2134, 0.5845, 0.7663], ["B", 0.7271, 0.2255, 0.6655], ["O", 0.1495, 0.7267, 0.5191], ["O", 0.9323, 0.5856, 0.8316], ["B", 0.3181, 0.2694, 0.8472], ["O", 0.8513, 0.9065, 0.2915], ["O", 0.0603, 0.4594, 0.5634], ["O", 0.4523, 0.4384, 0.4174], ["O", 0.9562, 0.0553, 0.3547], ["O", 0.9944, 0.2752, 0.3791], ["B", 0.8931, 0.4571, 0.4256], ["O", 0.0826, 0.7386, 0.32], ["Al", 0.8813, 0.28, 0.3373], ["Al", 0.096, 0.6159, 0.3542], ["B", 0.1822, 0.8588, 0.5317], ["O", 0.929, 0.4606, 0.7629], ["B", 0.8206, 0.0123, 0.2054], ["B", 0.6, 0.0628, 0.8348], ["O", 0.7382, 0.8389, 0.8759], ["Al", 0.6795, 0.5912, 0.5953], ["Al", 0.2367, 0.5697, 0.6656], ["O", 0.0365, 0.0723, 0.7185], ["B", 0.2745, 0.0982, 0.4906], ["B", 0.5306, 0.9651, 0.6613], ["Al", 0.7587, 0.5071, 0.8469], ["H", 0.6142, 0.3293, 0.2509], ["H", 0.704, 0.479, 0.2314], ["H", 0.6337, 0.6546, 0.2149], ["H", 0.1289, 0.0986, 0.1999], ["H", 0.2765, 0.7953, 0.8337], ["H", 0.7723, 0.1324, 0.902], ["H", 0.3261, 0.8787, 0.8802], ["H", 0.7024, 0.4508, 0.9315]]}, "structure_after_r2scan": {"lattice_angstrom": [[10.97, 0.0, 0.0], [-5.485, 9.5, 0.0], [0.0, 0.0, 28.181]], "sites_fractional": [["W", 0.1582, 0.6339, 0.0522], ["S", 0.8252, 0.3006, 0.9968], ["S", 0.8257, 0.3002, 0.1083], ["W", 0.3249, 0.9673, 0.0519], ["S", 0.9912, 0.6326, 0.9964], ["S", 0.9923, 0.6346, 0.1082], ["W", 0.1588, 0.1338, 0.0518], ["S", 0.8244, 0.8005, 0.996], ["S", 0.8255, 0.7998, 0.1073], ["W", 0.325, 0.4673, 0.0524], ["S", 0.9924, 0.134, 0.9962], ["S", 0.9934, 0.1343, 0.1072], ["W", 0.4912, 0.8005, 0.0526], ["S", 0.1588, 0.4672, 0.9966], ["S", 0.158, 0.4671, 0.108], ["W", 0.4905, 0.2998, 0.0529], ["S", 0.1583, 0.9669, 0.996], ["S", 0.1576, 0.9661, 0.1073], ["W", 0.6581, 0.6357, 0.0526], ["S", 0.3257, 0.3014, 0.9965], ["S", 0.324, 0.3, 0.1082], ["W", 0.8258, 0.9672, 0.052], ["S", 0.4913, 0.6345, 0.9967], ["S", 0.4912, 0.6341, 0.1085], ["W", 0.6586, 0.1343, 0.0525], ["S", 0.3253, 0.8004, 0.9965], ["S", 0.3243, 0.801, 0.108], ["W", 0.8262, 0.4671, 0.0529], ["S", 0.4925, 0.1355, 0.9965], ["S", 0.491, 0.1331, 0.1081], ["W", 0.9913, 0.7998, 0.0517], ["S", 0.6582, 0.4688, 0.9991], ["S", 0.6584, 0.4678, 0.1084], ["W", 0.992, 0.3004, 0.0521], ["S", 0.6574, 0.9666, 0.9971], ["S", 0.6592, 0.9675, 0.108], ["O", 0.0969, 0.9536, 0.6614], ["B", 0.669, 0.2703, 0.4036], ["O", 0.1874, 0.8863, 0.579], ["O", 0.2947, 0.0438, 0.2788], ["B", 0.1977, 0.0697, 0.2582], ["O", 0.0232, 0.8116, 0.2503], ["O", 0.191, 0.2305, 0.3897], ["O", 0.4654, 0.8617, 0.4131], ["B", 0.0053, 0.9618, 0.6906], ["O", 0.7966, 0.0294, 0.7373], ["O", 0.2644, 0.6587, 0.374], ["O", 0.315, 0.2746, 0.7895], ["O", 0.6919, 0.9309, 0.2336], ["B", 0.4649, 0.0877, 0.4622], ["O", 0.6646, 0.9873, 0.8296], ["O", 0.9945, 0.5672, 0.4076], ["B", 0.0558, 0.1895, 0.3766], ["B", 0.5757, 0.7656, 0.5362], ["O", 0.8102, 0.0807, 0.8999], ["B", 0.5746, 0.2398, 0.7838], ["O", 0.7753, 0.3144, 0.7061], ["B", 0.9382, 0.1017, 0.743], ["O", 0.2269, 0.0447, 0.3595], ["B", 0.9866, 0.0134, 0.313], ["B", 0.4074, 0.3066, 0.7506], ["B", 0.0518, 0.723, 0.2743], ["O", 0.9757, 0.3718, 0.2373], ["O", 0.7027, 0.6295, 0.8526], ["O", 0.3917, 0.5892, 0.6499], ["O", 0.6093, 0.7123, 0.5765], ["O", 0.8769, 0.1484, 0.2036], ["O", 0.6465, 0.9517, 0.3423], ["B", 0.3942, 0.8104, 0.7227], ["O", 0.3917, 0.2357, 0.8688], ["O", 0.1053, 0.0908, 0.5754], ["Al", 0.871, 0.8145, 0.2392], ["O", 0.3971, 0.3835, 0.7161], ["O", 0.8769, 0.84, 0.7024], ["B", 0.2723, 0.1811, 0.3698], ["B", 0.9006, 0.2302, 0.2419], ["B", 0.608, 0.4232, 0.5295], ["O", 0.1798, 0.9652, 0.4988], ["O", 0.4423, 0.7539, 0.543], ["B", 0.869, 0.4488, 0.7178], ["B", 0.4618, 0.3046, 0.5994], ["O", 0.8231, 0.6832, 0.6354], ["Al", 0.4806, 0.5075, 0.6738], ["O", 0.6401, 0.3447, 0.8183], ["Al", 0.7354, 0.9687, 0.293], ["O", 0.4984, 0.2558, 0.7492], ["Al", 0.9641, 0.4125, 0.616], ["O", 0.5997, 0.1153, 0.67], ["Al", 0.1326, 0.6823, 0.5761], ["B", 0.716, 0.7517, 0.8372], ["O", 0.6423, 0.6542, 0.6871], ["O", 0.3611, 0.1901, 0.6203], ["O", 0.1484, 0.6359, 0.7968], ["O", 0.9738, 0.5921, 0.6133], ["O", 0.724, 0.5258, 0.5515], ["O", 0.5752, 0.1163, 0.7901], ["B", 0.1333, 0.1834, 0.541], ["O", 0.4074, 0.5004, 0.49], ["O", 0.4112, 0.2747, 0.3583], ["O", 0.5572, 0.9028, 0.63], ["O", 0.0354, 0.6043, 0.2496], ["Al", 0.5549, 0.2569, 0.876], ["O", 0.8803, 0.5621, 0.6913], ["O", 0.5906, 0.1211, 0.8754], ["Al", 0.5535, 0.0155, 0.371], ["O", 0.2119, 0.3008, 0.8551], ["O", 0.2093, 0.1004, 0.2111], ["B", 0.4898, 0.4655, 0.4622], ["O", 0.6326, 0.3744, 0.3954], ["O", 0.7958, 0.3433, 0.4408], ["O", 0.2165, 0.1982, 0.5017], ["O", 0.2606, 0.6928, 0.6159], ["O", 0.7143, 0.2214, 0.3636], ["O", 0.4019, 0.8985, 0.6884], ["B", 0.8986, 0.6131, 0.6469], ["O", 0.5293, 0.4432, 0.6223], ["O", 0.8931, 0.9422, 0.197], ["O", 0.2283, 0.4803, 0.7706], ["Al", 0.1957, 0.0346, 0.6112], ["O", 0.5856, 0.4403, 0.4833], ["O", 0.0811, 0.2757, 0.5468], ["O", 0.3616, 0.8767, 0.8495], ["B", 0.9945, 0.4767, 0.2676], ["O", 0.7328, 0.3987, 0.2572], ["Al", 0.4855, 0.8469, 0.4793], ["B", 0.1079, 0.4042, 0.533], ["O", 0.3845, 0.1521, 0.465], ["O", 0.2634, 0.673, 0.7221], ["B", 0.5079, 0.3689, 0.389], ["O", 0.069, 0.4348, 0.6638], ["O", 0.1011, 0.0875, 0.2853], ["O", 0.7911, 0.2863, 0.6226], ["B", 0.3131, 0.0257, 0.3262], ["B", 0.7455, 0.9754, 0.8684], ["O", 0.4899, 0.8245, 0.7537], ["O", 0.6933, 0.7729, 0.792], ["B", 0.3576, 0.7253, 0.4076], ["O", 0.6364, 0.8303, 0.4958], ["Al", 0.4432, 0.7374, 0.6067], ["B", 0.3108, 0.5377, 0.4774], ["O", 0.5072, 0.3064, 0.554], ["O", 0.0013, 0.1968, 0.7785], ["Al", 0.6642, 0.9026, 0.7708], ["B", 0.0026, 0.5671, 0.7968], ["O", 0.5641, 0.1333, 0.4249], ["O", 0.9888, 0.4536, 0.3178], ["O", 0.1772, 0.4735, 0.4928], ["O", 0.6969, 0.4098, 0.9009], ["O", 0.73, 0.6461, 0.2338], ["O", 0.4133, 0.9999, 0.3396], ["O", 0.4541, 0.9858, 0.4914], ["O", 0.3582, 0.6642, 0.4528], ["O", 0.8526, 0.1686, 0.2871], ["Al", 0.1673, 0.3157, 0.7958], ["B", 0.779, 0.7301, 0.6792], ["B", 0.2134, 0.5907, 0.7653], ["B", 0.7236, 0.2369, 0.6644], ["O", 0.1403, 0.7344, 0.5172], ["O", 0.9315, 0.5822, 0.8322], ["B", 0.3104, 0.2691, 0.8432], ["O", 0.8616, 0.9048, 0.294], ["O", 0.0605, 0.474, 0.5621], ["O", 0.4728, 0.4553, 0.4145], ["O", 0.9714, 0.0583, 0.3562], ["O", 0.0008, 0.275, 0.3805], ["B", 0.897, 0.4594, 0.4268], ["O", 0.0928, 0.7402, 0.3204], ["Al", 0.8805, 0.272, 0.3399], ["Al", 0.0975, 0.6134, 0.3545], ["B", 0.173, 0.8672, 0.5291], ["O", 0.9362, 0.4755, 0.7597], ["B", 0.8153, 0.0016, 0.2088], ["B", 0.6016, 0.0724, 0.8328], ["O", 0.7563, 0.8593, 0.8711], ["Al", 0.674, 0.6017, 0.5938], ["Al", 0.2301, 0.5795, 0.665], ["O", 0.0289, 0.0821, 0.7128], ["B", 0.2604, 0.105, 0.4897], ["B", 0.5258, 0.9756, 0.6611], ["Al", 0.7584, 0.5132, 0.8468], ["H", 0.6357, 0.3297, 0.2631], ["H", 0.7313, 0.4839, 0.2476], ["H", 0.6416, 0.6311, 0.222], ["H", 0.1241, 0.0953, 0.1992], ["H", 0.2804, 0.794, 0.837], ["H", 0.7747, 0.1453, 0.9], ["H", 0.3497, 0.8718, 0.8834], ["H", 0.6945, 0.4509, 0.9317]]}, "definitions": "The barrier for holes is the channel's valence edge less the insulator's, and that for electrons is the insulator's conduction edge less the channel's. By our own rule, the glass's valence edge passes over one filled level for every 20 anions, which in oxides usually puts it 0.2 to 0.7 eV under the highest, and with nitrogen can put it further. Its conduction edge passes over up to as many empty levels that are spread over fewer than ten atoms.", "run_times": ["r²SCAN and HSE06 on the channel in our DFT code, 2 runs (3 to 12 atoms): 22 to 28 s each on 16 vCPUs (AMD EPYC, Intel Xeon).", "melt, quench and vibrations of the glass with PET-MAD, 6 runs (125 atoms): 2,327 to 3,425 s each on 4 vCPUs (AMD EPYC).", "r²SCAN relaxation of the glass in our DFT code, 6 runs (125 atoms): 206 to 721 s each on 16 vCPUs (AMD EPYC, Intel Xeon).", "levels of the glass in our DFT code, once with HSE06 and twice with dielectric-dependent PBE0, 6 runs (125 atoms): 221 to 334 s each on 16 vCPUs (AMD EPYC).", "melt and quench of the film with PET-MAD, 16 runs (152 atoms): 1,236 to 3,386 s each on 4 vCPUs (AMD EPYC, Intel Xeon).", "relaxation of the sheet on the film with PET-MAD and D3, 16 runs (188 atoms): 321 to 999 s each on 4 vCPUs (AMD EPYC, Intel Xeon).", "r²SCAN+rVV10 relaxation of the stack in our DFT code, 16 runs (188 atoms): 51 to 105 s each on 16 vCPUs (AMD EPYC)."]}